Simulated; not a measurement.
{"defect": "interstitial O", "place": "2.1 Å into the amorphous Al₂O₃ from interface 1, monolayer MoS₂ under amorphous Al₂O₃", "stack": "amorphous Al₂O₃ on monolayer MoS₂", "series": ["interstitial O in a stack of amorphous Al₂O₃ on monolayer MoS₂, by its depth at interface 1, monolayer MoS₂ under amorphous Al₂O₃"], "model": "The clean cell has 210 atoms and is 12.7 × 11.0 Å in the plane. It repeats 6 Å of monolayer MoS₂ and 13 Å of amorphous Al₂O₃, with no vacuum. The periodic stack alternates unstrained monolayer MoS₂ with amorphous Al₂O₃, whose outermost O atoms are 11 Å apart, across van der Waals gaps. The oxide's faces have 2.9 hydroxyl groups per nm². The oxide was melted and quenched alone, between flat walls, on the learned potential NEP89, and then annealed on the learned potential PET-MAD, while a restraint kept the film from polarising along the normal. This one was chosen from 8 that r²SCAN+rVV10 relaxed, by their energies, gaps, built-in fields and odd coordinations. r²SCAN+rVV10 aged it by keeping whichever of 168 local disturbances lowered it, and relaxed its atoms and its period. It is one model of many possible local structures. The disorder of so small a cell leaves a built-in field of about 0.4 V/nm in the film, in HSE06, which shifts its levels with depth.", "method": "Plane-wave PAW DFT in our DFT code, with waves that fade out about a cutoff of 510 eV and end at 561, the one k-point (¼, ¼, ¼) and 0.01 eV of Gaussian smearing. The meta-GGA r²SCAN and the screened hybrid HSE06 each relaxed all the atoms, at a fixed lattice. In this stack r²SCAN has rVV10 and HSE06 has D3(BJ), and the others have no dispersion. In the model that corrects for periodic images, the sheet has its bulk crystal's permittivities over one layer's spacing, and a further 0.6 Å of vacuum, with smoothed edges, parts it from the insulator on each side. That width was fitted to the far atoms' potentials in 58 charged states of such stacks with glasses, and in five with h-BN. The learned potential PET-MAD, which knows no charge, relaxed 122 starts near this site and proposed 32 forms. Rough neutral single points, and then the relaxed states' orbitals, suggested which charges could be stable with the Fermi level between about -0.6 and 3.7 eV on HSE06's scale below. No charge past ±4 was tried, nor past ±2 in a cell that differs from the clean one only by an O atom or an added H. r²SCAN relaxed the likeliest forms, and some that were built by rule, with the charge +2, +1, 0, −1 or −2. In each charge that it held, it also relaxed any new form among the lowest two that another learned potential found from those forms and 32 or more distortions. That search had two rounds, whose starts and forms are counted together, repeats included. The second had more and other distortions, and handed up to twice as many forms to r²SCAN. In the end, in the model of the images, one Gaussian and its dipole were replaced, unless that gave a lower energy, by three Gaussian charges of either sign, at the defect's centre and 4 Å above and below it, which add up to its own and are fitted to the far atoms' potential. The forms were then ranked again. HSE06 relaxed the lowest of them and further starts, with the charge +2, +1, 0, −1 or −2. Each charge's lowest state was then solved again, in every functional, with a free spin and a search for lower electronic states. A charge counts only if it stays at the defect. Its periodic images are removed by this study's own solution of Komsa and Pasquarello's model, with a Gaussian charge and a fitted dipole between layers of calculated permittivity, lined up at the far atoms. As a check, HSE06 relaxed each state again in a cell of twice the area, without that search. A layer's band edges are calculated apart, in the same functional on a k-mesh, and lined up by the potential at its inner atoms. They are the bulk material's, and lack a thin layer's confinement, though a monolayer's are those of the lone sheet. A crystal's have r²SCAN's shift from spin–orbit coupling, which nothing else has, and a glass's lie in the tails of its bands. No energy has vibrations or temperature.", "known_errors": "Against 10 measured levels of dangling bonds at Si and SiC under SiO₂, HSE06 was 0.58 eV off on average (28% of the gap). That failed our check, as it did no better between like cases than predicting no change. On Si its +1/0 levels were on average 0.31 eV too low (28%), and its 0/−1 levels 0.13 eV too high (12%). On SiC those of a C adatom over a second-layer C, which may not be the measured centre, were 2.01 eV too high (62%). Against 46 measured levels of main-group defects in bulk crystals, placed in the middle of such stacks' channels, HSE06 gave a value for 43, and was 0.13 eV off on average (7% of the gap). That missed our marks, but beat predicting no change between like cases. Against 24 measured levels of transition metals placed likewise, HSE06 was 0.18 eV off on average (13% of the gap). That passed our check. Against 9 measured levels in insulators, which are less surely assigned, HSE06 gave a value for 7, and was 0.54 eV off on average (8% of the insulator's calculated gap), mostly too low. That missed our marks, but beat predicting no change between like cases. Against 36 measured valence offsets at insulators, HSE06 was 0.73 eV off on average (36% of their size), mostly too low. That missed our marks, but beat predicting no change between like cases. HSE06's isotropic hyperfine couplings were a median of 22% from 9 measured ones. That missed our marks, but beat predicting no change between like cases. This stack's HSE06 barrier for holes from MoS₂ into amorphous Al₂O₃, as a mean over its interfaces, is 2.48 eV (75%) under one laboratory's measurement, which was probably on sapphire. A 4×4 k-mesh moved r²SCAN's formation energies of seven defects by up to 0.03 eV (about 1%) in a stack on Si that is 12 Å wide, and a Si vacancy's by 0.18 eV (about 5%) in one of 11 Å. The search for forms had one round unless the method says two, and it can miss a lower one, above all in a glass. After one round, a harder search put some charge over 0.1 eV lower in r²SCAN in 18 of 70 random defects, by 0.55 eV on average (19% of those formation energies) and up to 1.3. After two, a third round did so in 8 of 50 others, by 0.47 eV on average (23% of those formation energies) and up to 1.0. A state with fewer than two unpaired electrons had our DFT code's light search for lower electronic states, and its standard one lowered none of 180 such states. In 139 defects, VASP's r²SCAN levels on the same structures differed by 0.02 eV on average (0.8% of the first layer's HSE06 gap).", "notes": ["In charge +1 the atoms ended in different forms in HSE06 and r²SCAN, so part of their difference is one of structure.", "In HSE06's charge +2 the stack has rebonded well beyond the defect, and an atom over 5 Å away has moved by over 1 Å. Its energy and levels include that rearrangement.", "In HSE06's charge −1 and −2 one of the stack's own H atoms has left its bond (O199–H203), which makes another defect. Its energy and levels include that reaction.", "The defect may have further levels in its own layer's wider gap, since a charge whose orbital lies in the bands of monolayer MoS₂ can't be kept on it here.", "A level within about 1 eV of an edge of amorphous Al₂O₃ may be that of a carrier which the glass traps by itself, beside the defect.", "In charge +1 it lies 3.4 Å into the amorphous Al₂O₃ from interface 1, monolayer MoS₂ under amorphous Al₂O₃.", "At a level outside the gap of monolayer MoS₂, one of the two charges would in time give its carrier to those bands. It stays at the defect here, since this thin cell's gap is wider or its own atoms hold it."], "conventions": "Edges, levels and orbitals count from each functional's own valence edge of monolayer MoS₂, where that layer comes nearest to the defect. A formation energy has the Fermi level there, and exchanges atoms with O₂ molecules. Atoms keep their numbers in the clean stack. The near atoms' places count from the defect's centre, with z across the layers. Each is at its periodic image nearest that, so a bond may cross the cell's edge. An IAO charge is an atom's charge in our DFT code's intrinsic atomic orbitals. A distortion leaves out any shift of the whole sheet against the film.", "band_edges_eV": {"HSE06": {"monolayer MoS₂": {"valence": 0.0, "conduction": 2.12}, "amorphous Al₂O₃": {"valence": -0.63, "conduction": 4.81}}, "HISS": {"monolayer MoS₂": {"valence": 0.0, "conduction": 2.14}, "amorphous Al₂O₃": {"valence": -1.15, "conduction": 5.36}}, "TASK": {"monolayer MoS₂": {"valence": 0.0, "conduction": 1.76}, "amorphous Al₂O₃": {"valence": -0.12, "conduction": 6.0}}, "r²SCAN": {"monolayer MoS₂": {"valence": 0.0, "conduction": 1.73}, "amorphous Al₂O₃": {"valence": -0.12, "conduction": 4.18}}}, "lowest held charges as the Fermi level rises through the gap of monolayer MoS₂": {"HSE06": ["+2", "0", "−2"], "HISS": ["+2", "0", "−2"], "TASK": ["0", "−2"], "r²SCAN": ["0", "−2"]}, "charge_transition_levels": [{"charges": "+2/+1", "eV": {"HSE06": 0.9, "HISS": 0.96, "TASK": 0.37, "r²SCAN": 0.44}, "against monolayer MoS₂": {"in the gap": ["HSE06", "HISS", "TASK", "r²SCAN"]}, "in_HSE06": {"both_charges_can_be_the_lowest": false, "mass_weighted_distortion_angstrom_root_u": 13.8, "note": "The two charges differ in their bonds, so the distortion and any relaxation energy include that rebonding, which may have a barrier.", "from the edges of monolayer MoS₂, eV": {"over_valence": 0.9, "under_conduction": 1.22}, "from the edges of amorphous Al₂O₃, eV": {"over_valence": 1.53, "under_conduction": 3.91}, "eV in a cell of twice the area": 0.89}}, {"charges": "+2/0", "eV": {"HSE06": 0.35, "HISS": 0.44, "TASK": -0.19, "r²SCAN": -0.03}, "against monolayer MoS₂": {"in the gap": ["HSE06", "HISS"], "under the valence edge": ["TASK", "r²SCAN"]}, "in_HSE06": {"both_charges_can_be_the_lowest": true, "mass_weighted_distortion_angstrom_root_u": 19.4, "note": "The two charges differ in their bonds, so the distortion and any relaxation energy include that rebonding, which may have a barrier.", "from the edges of monolayer MoS₂, eV": {"over_valence": 0.35, "under_conduction": 1.77}, "from the edges of amorphous Al₂O₃, eV": {"over_valence": 0.98, "under_conduction": 4.46}, "eV in a cell of twice the area": 0.35}}, {"charges": "+1/0", "eV": {"HSE06": -0.2, "HISS": -0.08, "TASK": -0.75, "r²SCAN": -0.49}, "against monolayer MoS₂": {"under the valence edge": ["HSE06", "HISS", "TASK", "r²SCAN"]}, "in_HSE06": {"both_charges_can_be_the_lowest": false, "mass_weighted_distortion_angstrom_root_u": 13.3, "note": "The two charges differ in their bonds, so the distortion and any relaxation energy include that rebonding, which may have a barrier.", "from the edges of monolayer MoS₂, eV": {"over_valence": -0.2, "under_conduction": 2.32}, "from the edges of amorphous Al₂O₃, eV": {"over_valence": 0.43, "under_conduction": 5.01}, "eV in a cell of twice the area": -0.19}}, {"charges": "0/−1", "eV": {"HSE06": 1.75, "HISS": 1.95, "TASK": 1.44, "r²SCAN": 1.05}, "against monolayer MoS₂": {"in the gap": ["HSE06", "HISS", "TASK", "r²SCAN"]}, "in_HSE06": {"both_charges_can_be_the_lowest": false, "note": "The two charges differ in their bonds, so the distortion and any relaxation energy include that rebonding, which may have a barrier.", "from the edges of monolayer MoS₂, eV": {"over_valence": 1.75, "under_conduction": 0.37}, "from the edges of amorphous Al₂O₃, eV": {"over_valence": 2.38, "under_conduction": 3.06}, "eV in a cell of twice the area": 1.6}}, {"charges": "0/−2", "eV": {"HSE06": 1.17, "HISS": 1.28, "TASK": 0.91, "r²SCAN": 0.73}, "against monolayer MoS₂": {"in the gap": ["HSE06", "HISS", "TASK", "r²SCAN"]}, "in_HSE06": {"both_charges_can_be_the_lowest": true, "note": "The two charges differ in their bonds, so the distortion and any relaxation energy include that rebonding, which may have a barrier.", "from the edges of monolayer MoS₂, eV": {"over_valence": 1.17, "under_conduction": 0.95}, "from the edges of amorphous Al₂O₃, eV": {"over_valence": 1.8, "under_conduction": 3.64}, "eV in a cell of twice the area": 1.13}}, {"charges": "−1/−2", "eV": {"HSE06": 0.58, "HISS": 0.61, "TASK": 0.37, "r²SCAN": 0.41}, "against monolayer MoS₂": {"in the gap": ["HSE06", "HISS", "TASK", "r²SCAN"]}, "in_HSE06": {"both_charges_can_be_the_lowest": false, "mass_weighted_distortion_angstrom_root_u": 3.0, "from the edges of monolayer MoS₂, eV": {"over_valence": 0.58, "under_conduction": 1.54}, "from the edges of amorphous Al₂O₃, eV": {"over_valence": 1.22, "under_conduction": 4.22}, "at the fixed atoms of charge −1": {"vertical_level_eV": 1.91, "relaxation_energy_eV": 1.33}, "eV in a cell of twice the area": 0.66}}], "U = E(q+1) + E(q−1) − 2E(q), in eV, by q": {"+1": {"HSE06": -1.1, "HISS": -1.04, "TASK": -1.12, "r²SCAN": -0.92}, "0": {"HSE06": 1.95, "HISS": 2.03, "TASK": 2.19, "r²SCAN": 1.54}, "−1": {"HSE06": -1.16, "HISS": -1.34, "TASK": -1.07, "r²SCAN": -0.64}}, "charge_states": [{"charge": "+2", "formation_energy_eV": {"HSE06": 0.42, "HISS": 0.43, "r²SCAN": 1.11}, "in_HSE06": {"net_spin_moment_mu_B": 0, "atoms": [{"atom": "O211", "bonds_angstrom": {"O154": 1.48, "Al82": 1.832}, "bond_angles_degrees": [83.2], "iao_charge": -0.46}, {"atom": "Al52", "bonds_angstrom": {"O167": 1.775, "O127": 1.776, "O159": 1.782, "O193": 1.803}, "bond_angles_degrees": [88.1, 97.7, 104.9, 105.2, 109.2, 142.3], "iao_charge": 1.35, "iao_charge_in_the_clean_stack": 1.33}, {"atom": "O163", "bonds_angstrom": {"Al70": 1.733, "Al97": 1.742}, "bond_angles_degrees": [113.6], "iao_charge": -0.95, "iao_charge_in_the_clean_stack": -0.89}, {"atom": "Al64", "bonds_angstrom": {"O129": 1.76, "O137": 1.771, "O199": 1.814, "O168": 1.82}, "bond_angles_degrees": [84.9, 85.5, 106.0, 111.4, 113.9, 151.0], "iao_charge": 1.35, "iao_charge_in_the_clean_stack": 1.33}, {"atom": "O136", "bonds_angstrom": {"S4": 1.512, "Al82": 1.869}, "bond_angles_degrees": [148.1], "iao_charge": -0.79, "iao_charge_in_the_clean_stack": -0.96}, {"atom": "Al67", "bonds_angstrom": {"O175": 1.802, "O171": 1.809, "O128": 1.825, "O113": 1.925, "O173": 2.071}, "iao_charge": 1.34, "iao_charge_in_the_clean_stack": 1.35}, {"atom": "O198", "bonds_angstrom": {"Al77": 1.776, "Al72": 1.776, "Al108": 1.851}, "bond_angles_degrees": [94.4, 107.5, 142.3], "iao_charge": -0.9, "iao_charge_in_the_clean_stack": -0.85}, {"atom": "Al99", "bonds_angstrom": {"O122": 1.773, "O184": 1.78, "O129": 1.782, "O135": 1.875, "O154": 1.954}, "iao_charge": 1.33, "iao_charge_in_the_clean_stack": 1.33}], "new_bonds_angstrom": {"S4–O136": 1.51, "Al49–O129": 2.11, "Al58–O141": 2.03, "Al64–O137": 1.77, "Al66–O116": 2.2, "Al67–O173": 2.07, "Al82–O137": 1.9, "Al82–O211": 1.83, "Al99–O135": 1.88, "Al108–O198": 1.85, "O154–O211": 1.48}, "broken_bonds_angstrom": {"Al52–O163": 2.91, "Al64–O136": 3.0, "Al67–O198": 2.71, "Al99–O137": 3.05, "Al100–O112": 2.87, "Al101–O198": 2.45, "Al102–O137": 2.66, "Al107–O128": 3.07, "Al108–O135": 3.04, "Al108–O137": 3.42}, "largest_move_of_a_host_atom_angstrom": {"within 5 Å": 1.4, "beyond": 1.36}, "included_correction_for_periodic_images_eV": 0.63, "near_atoms_angstrom": {"O158": [-1.02, 0.32, -0.25], "Al85": [-0.65, 1.83, 0.41], "Al51": [-2.41, -0.58, 0.13], "O146": [0.72, 2.62, -0.48], "O118": [-0.32, 1.93, 2.16], "O211": [2.88, -0.07, 0.58], "O199": [1.69, -2.47, -0.36], "O149": [0.28, -1.64, 2.53], "H203": [1.25, -2.52, -1.21], "Al49": [0.87, -2.74, 1.28], "H205": [0.46, 2.84, -1.39], "O125": [-2.43, -0.75, 1.94], "O126": [-0.87, -3.05, 0.99], "S33": [0.69, -0.1, -3.47], "O202": [-2.12, 2.92, 0.28], "Al71": [-1.09, 1.38, 3.64], "Al64": [3.45, -2.26, 0.05], "O154": [3.77, 0.23, 1.72], "O129": [2.91, -2.42, 1.72], "O136": [3.73, -0.16, -2.08], "Al97": [-2.45, -3.57, 0.42], "Al82": [4.35, 0.41, -0.41], "Al77": [-3.73, 0.22, 2.74], "O122": [2.73, -0.82, 4.01], "Al99": [3.89, -1.4, 2.8], "O173": [-2.67, 0.82, 4.19], "O137": [4.96, -1.35, -0.06], "Al70": [-2.19, 4.57, 0.96], "S4": [3.85, -0.09, -3.58], "O168": [4.47, -3.73, -0.29], "O163": [-2.81, -5.2, -0.1], "O167": [-5.1, 3.34, 0.06], "O198": [-4.72, -0.63, 3.95], "O135": [4.45, -3.09, 3.39], "Al108": [-5.7, -1.57, 2.7], "O184": [5.49, -0.98, 3.46], "O175": [-3.73, 3.03, 4.94], "Al67": [-4.05, 1.39, 5.62], "O193": [-5.53, -4.37, -0.65], "O127": [5.47, 4.55, -0.33], "O113": [-3.6, -0.37, 6.24], "Al72": [-4.59, -1.64, 5.4], "Al52": [-5.6, 5.04, 0.2], "O128": [-5.86, 1.44, 5.35], "O159": [-5.8, 5.45, 1.93], "O171": [-4.09, 1.73, 7.4]}}, "change of HSE06's formation energy in a cell of twice the area, eV": 0.01, "higher_forms_without_the_electronic_search": {"HSE06": [{"eV_higher": 0.13, "net_spin_moment_mu_B": 0, "new_bonds_angstrom": {"S4–O136": 1.5, "Al49–O129": 1.99, "Al58–O141": 2.02, "Al64–O137": 1.82, "Al64–O211": 1.87, "Al66–O116": 2.1, "Al67–O173": 2.08, "Al82–O137": 1.92, "Al82–O211": 2.06, "Al99–O135": 1.86, "Al108–O198": 1.84, "O129–O211": 1.49}, "broken_bonds_angstrom": {"Al52–O163": 2.99, "Al64–O136": 2.84, "Al67–O198": 2.76, "Al87–O129": 3.17, "Al99–O137": 2.67, "Al100–O112": 2.9, "Al101–O198": 2.46, "Al102–O137": 2.77, "Al107–O128": 3.09, "Al108–O135": 3.15, "Al108–O137": 3.32}}], "r²SCAN": [{"eV_higher": 0.08, "net_spin_moment_mu_B": 0, "new_bonds_angstrom": {"S4–O136": 1.51, "Al49–O129": 1.99, "Al58–O141": 2.02, "Al64–O137": 1.83, "Al64–O211": 1.87, "Al66–O116": 2.12, "Al67–O173": 2.09, "Al82–O137": 1.91, "Al82–O211": 2.06, "Al99–O135": 1.87, "Al108–O198": 1.85, "O129–O211": 1.53}, "broken_bonds_angstrom": {"Al52–O163": 2.92, "Al64–O136": 2.83, "Al67–O198": 2.78, "Al87–O129": 3.17, "Al99–O137": 2.69, "Al100–O112": 2.92, "Al101–O198": 2.46, "Al102–O137": 2.77, "Al107–O128": 3.09, "Al108–O135": 3.14, "Al108–O137": 3.33}}, {"eV_higher": 0.94, "net_spin_moment_mu_B": 0, "new_bonds_angstrom": {"S4–O136": 1.53, "Al49–O129": 2.1, "Al58–O141": 2.03, "Al60–O211": 1.88, "Al64–O137": 1.79, "Al64–O154": 2.15, "Al67–O173": 2.17, "Al82–O137": 1.86, "Al82–O211": 1.85, "Al99–O135": 1.83, "Al108–O198": 1.89, "O154–O211": 1.45}, "broken_bonds_angstrom": {"Al60–O154": 2.86, "Al64–O136": 3.17, "Al67–O198": 2.63, "Al73–O190": 2.75, "Al82–O154": 2.6, "Al99–O137": 3.34, "Al100–O112": 2.84, "Al101–O198": 2.3, "Al102–O137": 2.75, "Al107–O128": 2.96, "Al108–O135": 3.08, "Al108–O137": 3.56}}]}}, {"charge": "+1", "formation_energy_eV": {"HSE06": 1.32, "HISS": 1.39, "r²SCAN": 1.55}, "in_HSE06": {"net_spin_moment_mu_B": 1, "atoms": [{"atom": "O211", "bonds_angstrom": {"O154": 1.336}, "iao_charge": -0.09}, {"atom": "Al60", "bonds_angstrom": {"O115": 1.818, "O140": 1.821, "O195": 1.839, "O148": 1.895, "O147": 1.92}, "iao_charge": 1.32, "iao_charge_in_the_clean_stack": 1.33}, {"atom": "O154", "bonds_angstrom": {"O211": 1.336, "Al82": 1.906, "Al99": 2.056}, "bond_angles_degrees": [101.0, 109.9, 118.6], "iao_charge": -0.31, "iao_charge_in_the_clean_stack": -0.91}, {"atom": "Al108", "bonds_angstrom": {"O178": 1.723, "O183": 1.766, "O184": 1.82, "O137": 1.863, "O116": 1.91}, "iao_charge": 1.3, "iao_charge_in_the_clean_stack": 1.26}, {"atom": "O135", "bonds_angstrom": {"Al61": 1.792, "Al87": 1.808, "Al99": 1.895}, "bond_angles_degrees": [97.1, 104.6, 145.9], "iao_charge": -0.91, "iao_charge_in_the_clean_stack": -0.92}], "new_bonds_angstrom": {"Al58–O141": 2.12, "Al60–O147": 1.92, "Al99–O135": 1.89, "O154–O211": 1.34}, "broken_bonds_angstrom": {"Al60–O154": 2.59, "Al108–O135": 2.57}, "largest_move_of_a_host_atom_angstrom": {"within 5 Å": 0.54, "beyond": 0.5}, "hirshfeld_spins": {"O211": 0.7, "O154": 0.22}, "hyperfine_couplings_MHz": [{"atom": "O211", "isotope": "O-17", "isotropic": -51.7, "principal_values": [-307.0, 75.7, 76.1]}, {"atom": "O154", "isotope": "O-17", "isotropic": -24.0, "principal_values": [-111.2, 17.4, 21.8]}, {"atom": "O115", "isotope": "O-17", "isotropic": -3.1, "principal_values": [-11.3, 1.0, 1.0]}, {"atom": "O137", "isotope": "O-17", "isotropic": -4.8, "principal_values": [-8.7, -2.8, -2.8]}], "localised_orbitals": [{"eV": 1.89, "spin": "down", "filling": 0.0, "share_on_the_near_atoms": 0.97, "largest_shares": {"O211": 0.68, "O154": 0.22}}], "included_correction_for_periodic_images_eV": 0.15, "near_atoms_angstrom": {"O158": [-1.08, 0.23, -0.19], "Al85": [-0.61, 1.73, 0.43], "Al51": [-2.46, -0.73, 0.19], "O211": [2.29, 0.3, 1.33], "O146": [0.79, 2.56, -0.42], "O118": [-0.18, 1.84, 2.15], "H205": [0.63, 2.68, -1.36], "O149": [0.25, -1.85, 2.44], "H203": [1.12, -2.75, -1.27], "O199": [1.6, -2.83, -0.45], "O125": [-2.45, -0.92, 1.99], "Al49": [0.83, -2.99, 1.19], "O126": [-0.92, -3.29, 0.9], "O202": [-2.11, 2.81, 0.37], "S33": [0.51, 0.21, -3.6], "Al71": [-0.95, 1.21, 3.61], "O136": [3.69, -0.94, -0.98], "O154": [3.61, 0.22, 1.55], "O115": [2.38, 2.89, 1.8], "Al82": [4.28, 0.45, -0.22], "O195": [2.45, 1.85, 3.98], "Al99": [4.05, -1.52, 2.55], "Al60": [3.79, 2.44, 2.86], "O178": [-5.06, -0.52, 1.84], "O137": [5.35, -1.63, 1.1], "Al87": [3.27, -4.18, 2.59], "O140": [5.18, 2.95, 1.81], "O148": [4.81, 1.34, 4.01], "O135": [4.64, -3.19, 3.22], "O183": [-5.49, -3.22, 1.5], "O184": [5.49, -1.07, 3.6], "Al108": [-6.04, -1.82, 2.41], "O147": [4.22, 3.91, 4.01], "O116": [-5.22, -2.71, 3.89], "Al61": [5.63, -2.78, 4.66]}}, "change of HSE06's formation energy in a cell of twice the area, eV": 0.0, "higher_forms_without_the_electronic_search": {"r²SCAN": [{"eV_higher": 0.08, "net_spin_moment_mu_B": 1, "new_bonds_angstrom": {"Al49–O129": 2.14, "Al58–O141": 2.11, "Al60–O147": 1.95, "Al99–O135": 1.91, "O154–O211": 1.37}, "broken_bonds_angstrom": {"Al60–O154": 2.47, "Al108–O135": 2.58}}]}}, {"charge": "0", "formation_energy_eV": {"HSE06": 1.11, "HISS": 1.32, "r²SCAN": 1.06}, "in_HSE06": {"net_spin_moment_mu_B": 0, "atoms": [{"atom": "O211", "bonds_angstrom": {"O158": 1.495, "Al85": 1.814}, "bond_angles_degrees": [67.7], "iao_charge": -0.52}], "new_bonds_angstrom": {"Al85–O211": 1.81, "O158–O211": 1.49}, "largest_move_of_a_host_atom_angstrom": {"within 5 Å": 0.65, "beyond": 0.1}, "localised_orbitals": [{"eV": -0.48, "spin": "both", "filling": 1.0, "share_on_the_near_atoms": 0.43, "largest_shares": {"O211": 0.27, "O158": 0.12}}, {"eV": -0.47, "spin": "both", "filling": 1.0, "share_on_the_near_atoms": 0.42, "largest_shares": {"O211": 0.26, "O158": 0.12}}], "included_correction_for_periodic_images_eV": 0.0, "near_atoms_angstrom": {"O211": [0.0, 0.0, 0.0], "O158": [-1.41, 0.24, -0.44], "Al85": [-0.57, 1.68, 0.4], "H203": [1.27, -1.81, -0.81], "Al51": [-2.7, -0.84, 0.22], "O118": [-0.22, 1.88, 2.13], "O146": [0.67, 2.74, -0.47], "O199": [1.61, -2.57, -0.33], "O149": [0.22, -1.8, 2.46], "Al49": [0.72, -2.93, 1.18], "O125": [-2.51, -0.96, 1.97], "H205": [0.39, 3.04, -1.34], "O202": [-2.16, 2.71, 0.4], "O126": [-0.99, -3.27, 0.93], "S33": [0.56, 0.1, -3.57], "O136": [3.59, -0.84, -0.87], "Al71": [-0.96, 1.28, 3.59]}}, "change of HSE06's formation energy in a cell of twice the area, eV": 0.01, "higher_forms_without_the_electronic_search": {"HSE06": [{"eV_higher": 0.17, "net_spin_moment_mu_B": 0, "new_bonds_angstrom": {"Al59–O211": 1.95, "Al71–O211": 1.76, "Al78–O185": 2.06, "Al85–O211": 1.77, "O118–O185": 1.42}, "broken_bonds_angstrom": {"Al59–O185": 2.72, "Al71–O185": 2.82, "Al78–O145": 2.49, "Al85–O118": 3.89}}], "r²SCAN": [{"eV_higher": 0.11, "net_spin_moment_mu_B": 0, "new_bonds_angstrom": {"Al59–O211": 1.95, "Al71–O211": 1.76, "Al78–O185": 2.05, "Al85–O211": 1.77, "O118–O185": 1.45}, "broken_bonds_angstrom": {"Al59–O185": 2.74, "Al71–O185": 2.83, "Al73–O144": 2.77, "Al78–O145": 2.4, "Al85–O118": 3.88}}, {"eV_higher": 0.19, "net_spin_moment_mu_B": 0, "new_bonds_angstrom": {"Al59–O211": 2.08, "Al70–O118": 1.84, "Al71–O211": 1.73, "Al85–O211": 1.76, "O118–O144": 1.49}, "broken_bonds_angstrom": {"Al52–O163": 2.87, "Al71–O118": 3.17, "Al85–O118": 2.78, "Al99–O137": 2.47}}, {"eV_higher": 0.33, "net_spin_moment_mu_B": 0, "new_bonds_angstrom": {"Al59–O211": 1.85, "Al60–O211": 1.86, "Al85–O115": 1.87, "Al90–O211": 1.75, "O115–O146": 1.5}, "broken_bonds_angstrom": {"Al59–O115": 3.7, "Al60–O115": 4.27, "Al85–O146": 2.58, "Al90–O146": 2.54}}, {"eV_higher": 0.43, "net_spin_moment_mu_B": 0, "new_bonds_angstrom": {"Al71–O211": 1.82, "Al85–O211": 1.86, "O118–O211": 1.57}}, {"eV_higher": 0.47, "net_spin_moment_mu_B": 0, "new_bonds_angstrom": {"Al49–O211": 1.82, "O149–O211": 1.51}}, {"eV_higher": 0.61, "net_spin_moment_mu_B": 0, "new_bonds_angstrom": {"Al60–O211": 1.83, "Al90–O211": 1.83, "O115–O211": 1.49}, "broken_bonds_angstrom": {"Al60–O115": 2.94}}, {"eV_higher": 0.64, "net_spin_moment_mu_B": 0, "new_bonds_angstrom": {"Al60–O147": 2.09, "Al82–O211": 1.87, "Al99–O211": 2.06, "O154–O211": 1.51}}]}}, {"charge": "−1", "formation_energy_eV": {"HSE06": 2.86, "HISS": 3.27, "r²SCAN": 2.1}, "in_HSE06": {"net_spin_moment_mu_B": 1, "atoms": [{"atom": "O211", "bonds_angstrom": {"H203": 0.983, "Al85": 1.823, "Al82": 2.106}, "bond_angles_degrees": [106.5, 108.2, 144.2], "iao_charge": -0.81}, {"atom": "O136", "bonds_angstrom": {"Al64": 1.792, "Al82": 1.806}, "bond_angles_degrees": [124.6], "iao_charge": -0.57, "iao_charge_in_the_clean_stack": -0.96}, {"atom": "Al85", "bonds_angstrom": {"O158": 1.705, "O118": 1.805, "O211": 1.823, "O146": 1.85}, "bond_angles_degrees": [89.7, 101.0, 111.5, 112.8, 115.8, 124.3], "iao_charge": 1.36, "iao_charge_in_the_clean_stack": 1.38}, {"atom": "O202", "bonds_angstrom": {"Al70": 1.701, "Al91": 1.724}, "bond_angles_degrees": [108.8], "iao_charge": -0.96, "iao_charge_in_the_clean_stack": -0.9}, {"atom": "O199", "bonds_angstrom": {"Al64": 1.719, "Al49": 1.735}, "bond_angles_degrees": [110.8], "iao_charge": -0.95, "iao_charge_in_the_clean_stack": -0.79}, {"atom": "H203", "bonds_angstrom": {"O211": 0.983}, "iao_charge": 0.38, "iao_charge_in_the_clean_stack": 0.41}], "new_bonds_angstrom": {"Al82–O211": 2.11, "Al85–O211": 1.82, "H203–O211": 0.98}, "broken_bonds_angstrom": {"Al85–O202": 3.14, "O199–H203": 1.82}, "largest_move_of_a_host_atom_angstrom": {"within 5 Å": 1.96, "beyond": 0.25}, "hirshfeld_spins": {"O136": 0.65, "O137": 0.22}, "hyperfine_couplings_MHz": [{"atom": "O136", "isotope": "O-17", "isotropic": -51.0, "principal_values": [-275.4, 61.0, 61.5]}, {"atom": "O137", "isotope": "O-17", "isotropic": -84.4, "principal_values": [-164.7, -44.4, -44.2]}, {"atom": "Al82", "isotope": "Al-27", "isotropic": -22.7, "principal_values": [-24.1, -23.3, -20.7]}, {"atom": "S4", "isotope": "S-33", "isotropic": 19.8, "principal_values": [17.5, 17.9, 24.0]}], "localised_orbitals": [{"eV": 1.46, "spin": "down", "filling": 0.0, "share_on_the_near_atoms": 0.66, "largest_shares": {"O136": 0.6, "O137": 0.2}}], "included_correction_for_periodic_images_eV": 0.13, "near_atoms_angstrom": {"O158": [-1.08, 0.1, -0.28], "Al85": [0.2, 1.08, 0.26], "H203": [1.66, -0.59, -0.37], "O211": [1.82, 0.36, -0.17], "O118": [0.0, 1.6, 1.98], "Al51": [-2.57, -0.68, 0.13], "O146": [0.71, 2.67, -0.54], "O199": [1.61, -2.41, -0.35], "O149": [0.19, -1.73, 2.35], "Al49": [0.67, -2.88, 1.03], "O125": [-2.57, -0.91, 1.93], "H205": [-0.02, 3.28, -0.7], "O126": [-1.05, -3.24, 0.88], "S33": [0.59, -0.04, -3.5], "Al71": [-0.93, 1.18, 3.4], "O202": [-2.34, 2.93, 0.26], "Al82": [3.9, 0.66, -0.09], "Al64": [3.29, -2.46, 0.0], "O136": [4.03, -1.01, -0.75], "Al91": [-3.85, 2.13, 0.49], "Al70": [-2.36, 4.4, 1.1]}}, "change of HSE06's formation energy in a cell of twice the area, eV": -0.13, "higher_forms_without_the_electronic_search": {"r²SCAN": [{"eV_higher": 0.1, "net_spin_moment_mu_B": 1, "new_bonds_angstrom": {"Al49–O129": 2.12, "Al82–O211": 1.78, "Al85–O211": 1.85}, "broken_bonds_angstrom": {"Al52–O163": 3.21, "Al82–O124": 3.25, "Al88–O167": 3.09, "Al102–O137": 2.61}}, {"eV_higher": 0.29, "net_spin_moment_mu_B": 1, "new_bonds_angstrom": {"Al82–O211": 1.81, "Al85–O211": 2.03, "H203–O211": 0.97}, "broken_bonds_angstrom": {"Al82–O124": 2.97, "Al88–O167": 2.64, "O199–H203": 2.49}}, {"eV_higher": 0.37, "net_spin_moment_mu_B": 1, "new_bonds_angstrom": {"Al82–O211": 1.81, "Al85–O211": 1.76}, "broken_bonds_angstrom": {"Al85–O202": 3.21}}]}}, {"charge": "−2", "formation_energy_eV": {"HSE06": 3.44, "HISS": 3.88, "r²SCAN": 2.51}, "in_HSE06": {"net_spin_moment_mu_B": 0, "atoms": [{"atom": "O211", "bonds_angstrom": {"H203": 0.971, "Al85": 1.774, "Al82": 2.268}, "bond_angles_degrees": [99.8, 110.4, 149.7], "iao_charge": -0.83}, {"atom": "Al85", "bonds_angstrom": {"O158": 1.704, "O211": 1.774, "O118": 1.808, "O146": 1.859}, "bond_angles_degrees": [89.4, 101.0, 111.3, 113.1, 114.4, 125.0], "iao_charge": 1.35, "iao_charge_in_the_clean_stack": 1.38}, {"atom": "O202", "bonds_angstrom": {"Al70": 1.701, "Al91": 1.727}, "bond_angles_degrees": [109.1], "iao_charge": -0.96, "iao_charge_in_the_clean_stack": -0.9}, {"atom": "O199", "bonds_angstrom": {"Al49": 1.715, "Al64": 1.73}, "bond_angles_degrees": [112.2], "iao_charge": -0.97, "iao_charge_in_the_clean_stack": -0.79}, {"atom": "H203", "bonds_angstrom": {"O211": 0.971}, "iao_charge": 0.39, "iao_charge_in_the_clean_stack": 0.41}], "new_bonds_angstrom": {"Al82–O211": 2.27, "Al85–O211": 1.77, "H203–O211": 0.97}, "broken_bonds_angstrom": {"Al85–O202": 3.06, "O199–H203": 2.01}, "largest_move_of_a_host_atom_angstrom": {"within 5 Å": 1.99, "beyond": 0.27}, "included_correction_for_periodic_images_eV": 0.51, "near_atoms_angstrom": {"Al85": [0.11, 1.09, 0.25], "O158": [-1.16, 0.1, -0.31], "H203": [1.58, -0.55, -0.43], "O211": [1.69, 0.36, -0.1], "O118": [-0.05, 1.62, 1.97], "Al51": [-2.6, -0.72, 0.15], "O146": [0.67, 2.66, -0.55], "O149": [0.21, -1.79, 2.33], "O199": [1.54, -2.56, -0.43], "Al49": [0.68, -2.94, 1.01], "O125": [-2.53, -0.93, 1.95], "H205": [0.0, 3.33, -0.7], "S33": [0.59, 0.1, -3.49], "O126": [-1.06, -3.29, 0.9], "Al71": [-0.92, 1.16, 3.41], "O202": [-2.37, 2.89, 0.25], "Al82": [3.95, 0.52, -0.17], "Al64": [3.24, -2.42, -0.16], "O136": [3.84, -1.01, -0.94], "Al91": [-3.88, 2.08, 0.49], "Al70": [-2.38, 4.36, 1.1]}}, "change of HSE06's formation energy in a cell of twice the area, eV": -0.06, "higher_forms_without_the_electronic_search": {"r²SCAN": [{"eV_higher": 0.23, "net_spin_moment_mu_B": 0, "new_bonds_angstrom": {"Al82–O211": 1.82, "Al85–O211": 2.02, "H203–O211": 0.97}, "broken_bonds_angstrom": {"Al82–O124": 2.99, "Al88–O167": 2.74, "O199–H203": 2.58}}, {"eV_higher": 0.42, "net_spin_moment_mu_B": 0, "new_bonds_angstrom": {"Al49–O211": 1.86, "Al64–O211": 2.06, "Al85–O211": 1.77}, "broken_bonds_angstrom": {"Al85–O202": 3.74}}, {"eV_higher": 0.53, "net_spin_moment_mu_B": 0, "new_bonds_angstrom": {"Al82–O211": 1.8, "Al85–O211": 1.73}, "broken_bonds_angstrom": {"Al82–O124": 2.54, "Al85–O202": 3.12}}, {"eV_higher": 0.63, "net_spin_moment_mu_B": 0, "new_bonds_angstrom": {"Al49–O211": 2.09, "Al66–O116": 2.22, "Al85–O211": 1.77, "Al99–O211": 1.75}, "broken_bonds_angstrom": {"Al85–O202": 3.35, "Al99–O137": 3.1, "Al99–O184": 3.06, "Al108–O116": 2.5}}, {"eV_higher": 0.87, "net_spin_moment_mu_B": 0, "new_bonds_angstrom": {"Al49–O211": 1.82, "Al85–O211": 1.72}, "broken_bonds_angstrom": {"Al85–O202": 3.54}}]}}], "to_add_to_HSE06's_formation_energies_eV": {"with O from amorphous Al₂O₃ that is in equilibrium with the element Al": 5.04}, "agreement_of_the_functionals": {"formation_energies_of_one_sign": "5 of 5"}, "run_times": ["r²SCAN relaxation in our DFT code (210 atoms): 71 s on 16 vCPUs (AMD EPYC).", "search of the defect's forms with the learned potential PET-MAD, 2 runs (211 atoms): 411 to 811 s each on 16 vCPUs (AMD EPYC, Intel Xeon).", "r²SCAN single point with a search for lower states in our DFT code (210 atoms): 210 s on 16 vCPUs (AMD EPYC).", "r²SCAN rough single points on the proposed forms in our DFT code, 8 runs (211 atoms): 78 to 129 s each on 16 vCPUs (AMD EPYC 9755, Intel Xeon 6975P-C, Intel Xeon Platinum 8488C).", "r²SCAN relaxation in our DFT code, 38 runs (210 to 211 atoms): 13 to 35 s each on one H100.", "relaxations with a learned potential, and not DFT, 8 runs (211 atoms): 8 to 22 s each on one shared H100.", "r²SCAN single point with a search for lower states in our DFT code, 6 runs (211 atoms): 13 to 18 s each on one H100.", "HSE06 relaxation in our DFT code (210 atoms): 489 s on 16 vCPUs (AMD EPYC).", "HSE06 single point with a search for lower states in our DFT code (210 atoms): 40 s on one H200.", "HSE06 relaxation in our DFT code, 15 runs (211 to 421 atoms): 16 to 105 s each on one H100.", "HSE06 single point with a search for lower states in our DFT code, 7 runs (211 atoms): 34 to 99 s each on one H100.", "HISS single point with a search for lower states in our DFT code, 5 runs (211 atoms): 52 to 56 s each on one H100.", "HISS single point with a search for lower states in our DFT code (210 atoms): 93 s on one H200.", "TASK single point with a search for lower states in our DFT code, 5 runs (211 atoms): 13 to 18 s each on one H100.", "TASK single point with a search for lower states in our DFT code (210 atoms): 315 s on 16 vCPUs (AMD EPYC).", "HSE06 relaxation in our DFT code (420 atoms): 94 s on one H200."]}